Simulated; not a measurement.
{"formula": "CaHAsO4·H2O", "space_group": "Pbcn", "property": "point defect", "of": {"defect": "interstitial As"}, "method": {"name": "r²SCAN+rVV10 supercell at one k-point, searched from several starting structures in PBEsol, corrected for its size, and set against HSE06's band edges", "program": "VASP 6.6.1, with our DFT code for the band edges and the permittivity, and pydefect 0.10.1 for the correction"}, "notes": ["Charges from +3 to −1 were calculated, in a supercell of 160 atoms whose images lie 10.5 Å apart. There, at one mean-value k-point, away from Γ, VASP relaxed 19 defect structures with PBEsol, and then, with r²SCAN+rVV10, the best at each charge that the defect held. A relaxation stops, often at its first step in the second functional, once it is predicted to gain under 4 meV more in the first or 8 meV in the second, and that gain is counted. One that runs out of steps may have up to 50 meV left. The size correction (after Kumagai and Oba) uses a static permittivity of 6.5 to 8.1 by axis.", "The remaining notes are on the crystal's structure and ground state.", "The gap in r²SCAN+rVV10 is typically 20 to 30% too narrow, by our tests."], "caution": "Some of these results are doubtful; see the notes after them.", "values": {"stable_charges": null, "transition_levels": null, "formation_energy_with_fermi_level_at_valence_band_top_eV": null, "formation_energy_with_fermi_level_in_mid_gap_eV": null}, "structure": {"cell": {"a": 6.877, "b": 7.885, "c": 15.766}, "sites": [["Ca", "8d", 0.1238, 0.1844, 0.0459], ["H", "8d", 0.0841, 0.1254, 0.6498], ["H", "8d", 0.172, 0.0126, 0.2137], ["H", "8d", 0.1857, 0.236, 0.3118], ["As", "8d", 0.1258, 0.4393, 0.8875], ["O", "8d", 0.0438, 0.303, 0.577], ["O", "8d", 0.0448, 0.3677, 0.364], ["O", "8d", 0.1074, 0.0051, 0.6595], ["O", "8d", 0.2037, 0.0626, 0.465], ["O", "8d", 0.2181, 0.3533, 0.7943]], "relaxed_in": "r²SCAN+rVV10", "starting_structure": "a measured one from the Crystallography Open Database"}, "ground_state": {"method": "r²SCAN+rVV10", "program": "our DFT code", "energy_above_hull_meV_per_atom": 5, "magnetic_order": "none"}, "notes_on_the_results": {"notes": ["The band edges are HSE06's, by our DFT code, 6.3 eV apart. Aligned by the mean electrostatic potential, HSE06's valence-band top lies 0.81 eV below r²SCAN+rVV10's, and its conduction-band bottom 0.51 eV above r²SCAN+rVV10's, whose gap is 4.95 eV with the supercell's settings. Unless it is said below, a deep level stays put while those edges move, so its depth changes by that edge's shift.", "The defect's levels aren't settled, since at a charge of +3 and +1 a run didn't finish or didn't settle.", "The study goes on without counting those runs of the defect, so none of the numbers below is settled. As the Fermi level rises through the gap, the defect's charge goes from +3 to +1, then 0, then −1. (+3/+1) lies 2.84 eV above the valence-band top and 3.44 eV below the conduction-band bottom. It takes more than one electron at once (negative U), and there the charge +2 lies 1.02 eV higher. (+1/0) lies 4.22 eV above the valence-band top and 2.05 eV below the conduction-band bottom. (0/−1) lies 5.28 eV above the valence-band top and 0.99 eV below the conduction-band bottom.", "At a charge of +3, it has 3 O at 1.79 to 1.85 Å, and one H atom has moved 1.3 Å away from it. At a charge of +1, it has 2 O at 1.73 to 1.85 Å, and one H atom has moved 1.8 Å away from it. At a charge of 0, with one unpaired electron and 54% of the atoms' spin on one As, it has 2 O at 1.79 to 1.85 Å, and one H atom has moved 2.2 Å away from it. At a charge of −1, it has 1 O at 1.73 Å, and one H atom has moved 1.4 Å away from it.", "Formation energy, not settled: 2.45 eV with the Fermi level in mid-gap (−6.36 eV at the valence-band top and 2.54 eV at the conduction-band bottom), under the conditions of growth that favour the defect most, with a chemical potential, counted from the element at 0 K, of −0.69 eV for As, in equilibrium with H₂ gas at 1000 K and 1 bar, solid H₂O from the Materials Project, solid CaAs₂O₆ from the Materials Project and solid Ca₅(AsO₄)₃(OH) from the Materials Project. Under the conditions that favour it least, it costs 1.70 eV more. Where the energy is below zero, the defect would form until it had moved the Fermi level. These energies put the crystal 5 meV per atom above its competing phases of other formulas, which is within the functional's error, so it is taken as level with them, which narrows the chemical potentials' range or fixes them.", "At a charge of 0 the defect can capture a hole from the valence-band top, which frees 4.22 eV. Its luminescence isn't settled, since its levels aren't, so these numbers are only for information. The atoms then move, by 10.4 amu^½ Å in mass-weighted distance, and give 1.76 eV to phonons, so the emission peaks at 2.46 eV. Of that relaxation, 0.35 eV is the correction for the cell's size, mostly for the ions' polarisation beyond it. The motion and its forces are only those within the cell. By the forces that set off that motion, the phonons' mean energy is 69 meV, and so the Huang–Rhys factor is 25. That makes the band 0.82 eV wide at half its height in the cold, and 0.88 eV at 300 K. The two states' parabolas cross 0.86 eV up, which is the classical barrier to capture without light. Any error in HSE06's gap passes into these energies.", "At a charge of +3 and +1 at least one starting structure didn't settle, or rearranged the whole cell, and is left out. The search stops at a charge of +3, though the defect has more electrons to lose. So a level may be missing, and the formation energy too high where the Fermi level is low.", "Each charge's spin was chosen at a k-point that splits degenerate levels, and in PBEsol unless another came close there, so a higher one may be the true one. Only its likeliest places were calculated, so a lower one may have been missed. At a charge of 0 it has pushed one H so far that it may have taken that atom's site, and left that atom as the interstitial. The two may then cost less apart. Only the nearest neighbours are listed, so longer bonds may be left out."], "on_the_method": {"known_error": "This sort of defect wasn't checked systematically, but donors' levels deeper than 0.1 eV were 0.4 eV from measured ones on average, and anion vacancies' 0.6 eV; formation energies were 0.5 eV off for Schottky and Frenkel pairs, nearly all in halides, and a like calculation of neutral oxygen vacancies was 0.8 eV off."}}, "run_times": {"this_property": ["Our DFT code, r²SCAN single point, 2 runs (80 atoms): 17 s (12 k-points) and 28 s (48 k-points) on 16 vCPUs (AMD EPYC).", "Our DFT code, r²SCAN single point with band energies, 3 runs (80 atoms): from 13 s (30 k-points, bands at 4 k-points) to 34 s (12 k-points, bands at 22 k-points) on 16 vCPUs (AMD EPYC), summing to 66 s.", "Our DFT code, HSE06 single point with band energies (80 atoms, 8 k-points, bands at 1 k-point): 3.0 min on 32 vCPUs (AMD EPYC).", "Our DFT code, r²SCAN DFPT Γ-point phonons, permittivity and Born charges with their ground state (80 atoms, 12 k-points, further k-points of its own for the field's response): 3.4 min on 16 vCPUs (AMD EPYC).", "pydefect, finite-size charge corrections, 28 runs: 2 to 3 s each on 4 vCPUs (AMD EPYC), summing to 72 s.", "Its runs, timed or not, include those on the perfect crystal, and any on an element, but not those behind its hull of competing phases."]}}